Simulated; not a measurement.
{"formula": "BaIrO3", "space_group": "C2/c", "property": "magnetocrystalline anisotropy and orbital moments", "method": {"name": "r²SCAN with spin–orbit coupling, by second variation with a local stand-in for r²SCAN's exchange–correlation kernel in the spins' response", "program": "dft", "known_error": "On 20 ferromagnetic metals in our tests, given their measured structures and orders, it had the measured easy direction for 15 and the anisotropy constant within a factor of two for 10, but another order can reverse its sign."}, "notes": ["These values belong to the calculated collinear order, which may well not be the real one, and another order would have others.", "The finest k-mesh has 768 points, with 221 empty bands and a smearing of 0.1 eV.", "An element's sites are numbered as they come in the structure.", "The remaining notes are on the crystal's structure and ground state.", "The measured crystal that matches it was made under high pressure, and may be only metastable at normal pressure.", "A real form can lie above another if it is made at high pressure or temperature. DFT can also misrank two forms, as r²SCAN puts rutile above anatase, and hcp Co above bcc.", "Without a U, r²SCAN can turn an insulating oxide or halide with moments into a metal.", "The magnetic orders were compared without spin–orbit coupling, which is strong on Ir, and can change which is lowest.", "r²SCAN can give a metal moments that are too large, or that the real one lacks, and can choose the wrong order."], "caution": "The crystal's structure or ground state is in some doubt; see the notes after the results.", "structure": {"cell": {"a": 5.759, "b": 9.905, "c": 14.414, "beta": 91.91}, "sites": [["Ba", "4e", 0, 0.0038, 0.25], ["Ba", "8f", 0.0097, 0.3336, 0.5937], ["Ir", "4a", 0, 0, 0], ["Ir", "8f", 0.0102, 0.3349, 0.1546], ["O", "4e", 0, 0.4858, 0.25], ["O", "8f", 0.0459, 0.1548, 0.0874], ["O", "8f", 0.2021, 0.0892, 0.9079], ["O", "8f", 0.2196, 0.4097, 0.4429], ["O", "8f", 0.2765, 0.2367, 0.7425]], "relaxed_in": "r²SCAN", "starting_structure": "a measured one from the Crystallography Open Database"}, "values": {"anisotropy_constant_MJ_per_m3": null}, "ground_state": {"method": "r²SCAN", "program": "dft", "energy_above_hull_meV_per_atom": 36, "magnetic_order": "ferromagnetic"}, "notes_on_the_results": {"notes": ["None of the figures below is given as a value, since it is an oxide or a halide that comes out as a metal, which is often false and then spoils the anisotropy.", "Spin–orbit coupling is added to the collinear state by second variation. In r²SCAN the spin moments within atomic spheres are Ir1 0.63, Ir2 0.37, O1 0.05, O2 0.13, O3 0.12, O4 0.15, O5 0.05 μB. The net spin moment gives μ₀M = 0.16 T.", "The easiest direction comes out as [1 0 −0.09]. Spins along b cost 0.88 meV per magnetic atom more, and along [0.63 0 1], the hardest, 4.63. The barrier between the first two is K = 2.06 MJ/m³, to within about 0.26 from the k-points and their smearing.", "Orbital moments within atomic spheres, in second variation, with the spins along [1 0 −0.09] and then along b, and positive where parallel to the atom's spin: Ir1 0.140 and 0.148; Ir2 0.086 and 0.071; O1 0.003 and 0.011; O2 0.010 and 0.022; O3 0.020 and 0.013; O4 0.022 and 0.013; O5 0.008 and 0.002 μB.", "The remaining notes are on the crystal's structure and ground state.", "The crystal lies 36 meV per atom above another structure of this formula, one from our own calculations in space group Pnma.", "Spin–orbit coupling takes the ground state's density of states at the Fermi level from 0.40 to 0.49 per eV per atom.", "Spin–orbit coupling takes the ground state's largest spin moment from 0.64 to 0.29 μB."]}, "run_times": {"this_property": ["r²SCAN single point with force-theorem magnetic anisotropy, 2 runs (30 atoms, 96 k-points, spin-polarised): 4.6 min and 12 min (768-point k-mesh for the non-self-consistent bands) on 16 vCPUs.", "pymatgen, Ewald sums of magnetic dipoles: 2 s on 4 vCPUs (Intel Xeon).", "Together these used 4.5 vCPU-hours."]}}